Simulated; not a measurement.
{"formula": "Hf6In2N", "space_group": "P-3m1", "property": "magnetic ground state among collinear orders", "method": {"name": "r²SCAN", "program": "dft", "known_error": "On metals with no moment on V to Ni or in an f shell in our tests, it told rightly whether a magnet has a net moment or is an antiferromagnet in 4 of 7, gave moments to 7 of 18 that have no magnetic order, and made weak magnets' moments several times too large. Its competing phases and elements may have used one too. Put on one zero, their energies agreed within 0.13 meV per atom in nine of ten, but about one magnetic run in fifty ended in another state."}, "notes": ["The moments are spins alone, and a site's is that within a sphere whose radius is about 0.4 of its atom's shortest bond.", "The values with spin–orbit coupling rest on a further run, with no atom moved and the spins started along c. All the others leave it out."], "caution": "Some of these results are doubtful; see the notes after them.", "structure": {"cell": {"a": 6.286, "c": 5.132}, "sites": [["Hf", "6i", 0.1663, 0.8337, 0.2559], ["In", "2d", "1/3", "2/3", 0.7551], ["N", "1a", 0, 0, 0]], "relaxed_in": "r²SCAN", "starting_structure": "a calculated one from the Alexandria database"}, "values": {"magnetic_order": "ferromagnetic", "kind_of_order_is_decided_in_this_method": false, "net_moment_μB_per_formula_unit": 1.26, "magnetisation_T": 0.084, "site_moments_μB": {"Hf": 0.07}, "spin_polarisation_at_fermi_level_percent": -30, "with_spin_orbit": {"net_spin_moment_μB_per_formula_unit": 1.2}, "without_it_on_the_same_k_points": {"net_spin_moment_μB_per_formula_unit": 1.24}, "list_of_orders": [{"order": "parallel spins", "energy_meV_per_magnetic_atom": 0}, {"order": "no moments", "energy_meV_per_magnetic_atom": 2.6}]}, "ground_state": {"method": "r²SCAN", "program": "dft", "energy_above_hull_meV_per_atom": 37}, "notes_on_the_results": {"notes": ["By their coarse meshes of k-points, the list's energies can be several meV off.", "The polarisation is averaged over about 0.1 eV, and is negative since it favours the minority spin.", "The magnetic order is undecided, since the lowest states are too close to rank with confidence. One of them has no moments, and the values are for another. The pairs that N bridges at over 140° are Hf–N–Hf at 4.47 Å (180°). DFT often gives a metal weak moments that the real one lacks, so this one's may not be real.", "No state is clearly lower than this one, of those found from seven collinear starts. The list's distances and energies, per Hf, are from rougher runs with fewer k-points, on the structure relaxed from parallel spins. With the full k-points, and relaxed only where that promised a gain, the best other state lies 2.4 meV per Hf higher. One rougher run, whose opposed spins are slight within the atomic spheres, ended level with parallel spins, and isn't counted among the other states."]}}